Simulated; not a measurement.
{"formula": "ZrGeTe3", "space_group": "Pnma", "property": "band gap", "method": {"name": "HSE06, without phonons or spin–orbit coupling, but for the values that name the coupling", "program": "dft", "known_error": "In our tests on 27 semiconductors to which it gave under 1 eV, HSE06 missed the measured gap by 0.2 eV on average."}, "notes": ["The change that spin–orbit coupling makes to the gap is from HSE06 made self-consistent with it.", "In our tests on 16 gaps under 4 eV, HSE06 with the coupling was 0.2 eV narrower than measured on average, and it can be 1 eV narrower in an ionic crystal.", "Coordinates of k are in the reciprocal axes of the conventional cell.", "The remaining notes are on the crystal's structure and ground state.", "The ground state's band edges weren't searched for again with spin–orbit coupling, so its gap with that may be too wide. The ground state's two gaps alone don't show whether spin–orbit coupling has inverted the bands."], "caution": "Some of these results are doubtful; see the notes after them.", "values": {"band_gap_eV": 0.41, "gap_type": "direct", "valence_top_at": "Γ", "conduction_bottom_at": "Γ", "least_direct_gap_eV": 0.41, "band_gap_with_spin_orbit_eV": 0.26, "least_direct_gap_with_spin_orbit_eV": 0.26}, "structure": {"cell": {"a": 10.487, "b": 4.021, "c": 15.074}, "sites": [["Zr", "4c", 0.1566, 0.25, 0.0412], ["Ge", "4c", 0.0692, 0.25, 0.6393], ["Te", "4c", 0.0077, 0.25, 0.8802], ["Te", "4c", 0.1697, 0.25, 0.4696], ["Te", "4c", 0.2842, 0.25, 0.2113]], "relaxed_in": "r²SCAN+rVV10", "starting_structure": "a calculated one from the Alexandria database"}, "ground_state": {"method": "r²SCAN+rVV10", "program": "dft", "energy_above_hull_meV_per_atom": 57, "band_gap_eV": 0.17, "band_gap_with_spin_orbit_eV": 0.07, "magnetic_order": "none"}, "notes_on_the_results": {"notes": ["The valence bands are as high at the zone-boundary point k = (0.5, 0, 0), to within 0.01 eV.", "In so narrow a gap the coupling may have inverted the bands, which this calculation doesn't check."]}, "run_times": {"this_property": ["HSE06 single point with band energies, 4 runs (20 atoms, 24 k-points): from 54 s (bands at 6 k-points) to 2.2 min (bands at 4 k-points) on 32 vCPUs, summing to 5.0 min.", "HSE06 single point with band energies, 2 runs (20 atoms, 8 k-points): 42 s (bands at 4 k-points) and 43 s (bands at 6 k-points) on 16 vCPUs (AMD EPYC).", "HSE06+SOC single point (20 atoms, 24 k-points): 5.4 min on 32 vCPUs (AMD EPYC).", "HSE06+SOC single point with band energies (20 atoms, 24 k-points, bands at 5 k-points): 28 min on 16 vCPUs (Intel Xeon).", "Together these used 13 vCPU-hours."]}}